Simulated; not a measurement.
{"material": "amorphous Sb₁₅Te₈₅", "family": "selector and phase-change alloys", "design": {"base": "Te", "second": "Sb", "second_percent": 15, "third": null, "third_percent": 0, "fourth": null, "fourth_percent": 0}, "nominal_atomic_percent": {"Sb": 15.0, "Te": 85.0}, "method": "One cell of this glass. A learned potential (a NEP) made a melt of about 100 atoms at 1400 K. The DFT code then cooled it on r²SCAN+rVV10's own forces, from 1200 to 300 K at 14 K/ps under 0.3 GPa, at Γ, with large-core PAW datasets, a cutoff of 300 eV, a smearing of 0.15 eV, steps of 12 fs and a loose convergence of the electrons. It then relaxed the atoms and the volume at 0 K, with its usual datasets. One cell's values scatter about the glass's. The load was chosen to bring six trial glasses near their measured densities when a learned potential cooled them. So fast a quench leaves more disorder than a real glass has, and the composition may really crystallise or unmix. The DFT code calculated the cells in r²SCAN+rVV10 at Γ, without spin. A cell counts as relaxed if no force is over 0.15 eV/Å. A learned potential proposes how the ions follow a strain or a field, and directions in which it slides are pinned. That can leave one cell's modulus a fifth too high. The moduli are Voigt's averages, an upper bound. Neighbours are counted within 0.4 Å of the sum of their covalent radii but not across four-membered rings, and their means are over the atoms. The mean bond length averages each kind of bond's median. The formation energy is from the elements' crystals, in the same build and at the same cutoff but on their own k-meshes, with no correction. The electrons' responses are plain r²SCAN's. ε∞ and the Born charges are by perturbation theory, on a shifted 2×2×2 mesh. The spectrum is the DFT code's, of independent electrons on a 2×2×2 mesh, with the empty bands raised by HSE06's shift. Tauc's line is fitted where α is 100,000 to 400,000 per cm. The index is at 1550 nm, from that spectrum alone. The index leaves out the defects' absorption, below the Tauc gap or under 0.25 eV in r²SCAN. From that cut up to the foot of the range of Tauc's fit, or to 0.2 eV above the cut if that is higher, ε₂ is capped by a curve of Tauc's form, (1 − cut/E)², which is scaled to meet the spectrum there, so that ε₂ falls to zero with no step. That shape is a choice. The cut, and the share of ε₂ that the cap keeps, are the whole glass's. A nearly gapless cell's index can be a fifth from the others'. In plain r²SCAN this cell's gap is 0.69 eV at Γ, but 0.44 eV on the spectrum's mesh, so a gap at Γ overstates its band gap.", "check_against_measurements": "None of these values has been checked against measurements.", "atoms_in_the_cell": {"Sb": 16, "Te": 88}, "density_g_per_cm3": 5.683, "youngs_modulus_gpa": null, "mean_coordination": 2.385, "mean_bond_length_angstrom": 2.844, "formation_energy_ev_per_atom": 0.078, "static_dielectric_constant": 39.5, "refractive_index": 4.696, "tauc_gap_ev": 0.643, "bulk_modulus_gpa": null, "shear_modulus_gpa": null, "electronic_dielectric_constant": 18.183, "hse06_gap_between_levels_at_gamma_ev": 0.981, "failures": [], "structure_relaxed_by_dft": {"cubic_cell_side_angstrom": 15.674, "positions_angstrom": {"Sb": [[4.89, 1.333, 12.518], [14.102, 6.835, 14.266], [3.728, 7.818, 4.634], [2.581, 7.934, 12.095], [10.17, 9.663, 14.126], [5.925, 5.339, 13.41], [12.831, 12.424, 6.668], [9.025, 14.243, 14.939], [3.309, 10.271, 15.596], [7.561, 13.152, 3.579], [15.458, 14.8, 7.407], [10.856, 4.247, 10.066], [14.717, 12.12, 13.516], [9.617, 7.499, 7.785], [11.816, 9.521, 2.441], [14.454, 2.576, 5.687]], "Te": [[8.551, 14.104, 7.8], [1.547, 14.436, 10.468], [2.629, 1.775, 4.532], [8.648, 0.251, 5.42], [12.015, 6.074, 8.189], [2.426, 2.066, 11.125], [1.366, 12.599, 5.648], [5.18, 14.262, 4.567], [9.674, 6.25, 15.507], [0.683, 10.071, 6.477], [3.145, 13.593, 2.649], [7.626, 11.079, 10.859], [1.981, 8.347, 9.406], [3.062, 0.218, 1.016], [11.479, 15.639, 5.129], [10.661, 11.875, 12.405], [0.858, 5.64, 3.777], [0.957, 5.281, 13.032], [0.863, 3.04, 2.773], [4.187, 3.197, 14.813], [4.172, 5.984, 2.494], [5.355, 11.684, 7.153], [6.39, 8.138, 5.616], [10.183, 9.555, 9.702], [12.81, 9.6, 6.429], [5.741, 9.883, 9.235], [2.229, 6.016, 15.512], [10.823, 0.602, 2.057], [13.326, 1.574, 12.312], [15.098, 0.723, 0.633], [6.597, 14.256, 0.74], [13.285, 14.434, 1.388], [14.736, 15.536, 4.751], [11.214, 12.772, 4.474], [13.545, 4.153, 11.271], [14.113, 8.556, 11.997], [14.926, 1.853, 8.36], [6.687, 10.524, 2.532], [7.878, 5.62, 9.084], [8.818, 2.438, 3.251], [12.87, 9.424, 14.981], [7.911, 4.091, 6.531], [0.457, 9.297, 3.774], [10.604, 7.635, 11.713], [7.82, 14.84, 12.474], [4.91, 3.175, 5.071], [9.982, 1.215, 15.067], [6.958, 2.494, 15.165], [13.573, 6.115, 2.729], [11.709, 5.236, 13.719], [10.506, 9.11, 5.007], [5.382, 8.404, 14.75], [8.129, 1.103, 9.158], [9.826, 10.979, 1.174], [3.932, 10.282, 3.16], [10.76, 6.81, 2.292], [5.924, 12.777, 12.522], [7.831, 6.086, 4.568], [3.885, 1.507, 8.428], [7.782, 7.163, 11.743], [2.667, 14.696, 7.37], [0.5, 14.72, 13.142], [11.623, 2.983, 5.76], [4.633, 6.3, 11.085], [3.077, 14.457, 14.297], [10.74, 1.136, 11.446], [4.181, 5.218, 6.918], [6.393, 11.605, 15.417], [12.354, 13.38, 14.483], [0.895, 2.57, 13.558], [15.559, 5.718, 6.429], [7.947, 11.544, 6.148], [13.655, 12.047, 10.811], [14.724, 11.492, 2.709], [0.662, 11.814, 10.036], [11.151, 1.884, 8.575], [13.339, 2.737, 15.494], [6.416, 6.973, 1.266], [11.08, 13.383, 8.775], [5.6, 15.532, 9.841], [1.024, 8.486, 0.219], [3.417, 10.578, 12.692], [12.657, 3.448, 2.531], [14.986, 7.451, 9.57], [6.969, 3.198, 11.854], [6.451, 1.605, 2.126], [0.856, 12.302, 0.773], [1.783, 4.244, 7.84]]}}, "notes_on_the_results": {"why_null": "Values of youngs_modulus_gpa, bulk_modulus_gpa and shear_modulus_gpa that aren't known to be sound are left out."}, "run_times": ["melt and quench on a learned NEP in LAMMPS, and an anneal on PET-MAD-S 1.6, of which only 4 hot melts are used here, 6 runs (97 to 104 atoms): 922 to 1,337 s each on 4 vCPUs (AMD EPYC).", "r²SCAN+rVV10 dynamics in the DFT code, for one of a quench's four stages, 16 runs (97 to 104 atoms): 2,025 to 8,297 s each on 16 vCPUs (AMD EPYC, Intel Xeon).", "r²SCAN+rVV10 relaxation, 4 runs (97 to 104 atoms): 133 to 480 s each on 8 vCPUs (AMD EPYC, Intel Xeon).", "r²SCAN+rVV10 elastic constants in the DFT code, with the ions' moves proposed by the learned potential PET-MAD-S 1.6, 4 runs (97 to 104 atoms): 183 to 618 s each on 16 vCPUs (AMD EPYC, Intel Xeon).", "r²SCAN optical spectrum and HSE06 levels in the DFT code, 4 runs (97 to 104 atoms): 208 to 455 s each on 16 vCPUs (Intel Xeon).", "r²SCAN response to a field in the DFT code, 3 runs (97 to 104 atoms): 420 to 1,910 s each on 16 vCPUs (AMD EPYC, Intel Xeon).", "r²SCAN+rVV10 force constants in the DFT code, along moves proposed by the learned potential PET-MAD-S 1.6, 3 runs (97 to 104 atoms): 126 to 205 s each on 16 vCPUs (AMD EPYC, Intel Xeon)."]}